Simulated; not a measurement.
{"formula": "Gd3CoAlS7", "space_group": "P6_3", "property": "phonon spectrum", "method": {"name": "harmonic phonons by finite displacements in r²SCAN", "program": "The DFT code for the forces and phonopy 4.13 for the interpolation, with our own scripts for the force constants and sums"}, "notes": ["The force constants are from frozen waves at 8 distinct wavevectors, on a superlattice that is at least 12 Å across.", "Its magnetic state has less symmetry than its space group, as has any distortion that comes with it, which can split modes, and where it makes two kinds of one named point, the softer is listed.", "The LO–TO splitting is from Born charges and ε∞ found by perturbation theory with PBEsol+U, on the crystal as relaxed in PBEsol+U, with a U of 3.32 eV on Co, so the longitudinal modes and the highest frequency are less sure than the rest.", "The optical frequencies at Γ are without the shift of the longitudinal modes.", "The zone's boundary is listed only where a wave doubles the cell.", "The forces are those of its calculated ferrimagnetic order at 0 K.", "The dispersion's lines are in the reciprocal axes of the conventional cell, and run from Γ up to the wave that doubles the primitive cell. A point with * is interpolated, which is least sure for the lowest branches, and can make a real mode imaginary. At ζ = 0 the longitudinal modes have their shift for that direction. The moments make some equivalent directions unlike. Each line is only one of those, and its indices don't say which.", "A negative frequency is an imaginary one.", "The remaining notes are on the crystal's structure and ground state.", "r²SCAN can choose the wrong magnetic order, or give one to a crystal that really has none."], "caution": "Some of these results are doubtful; see the notes after them.", "structure": {"cell": {"a": 9.683, "c": 6.156}, "sites": [["Gd", "6c", 0.154, 0.377, 0], ["Co", "2a", 0, 0, 0.3243], ["Al", "2b", "1/3", "2/3", 0.4249], ["S", "2b", "1/3", "2/3", 0.7867], ["S", "6c", 0.0919, 0.5698, 0.2732], ["S", "6c", 0.0998, 0.2334, 0.5886]], "relaxed_in": "r²SCAN", "starting_structure": "a calculated one from the Open Quantum Materials Database"}, "values": {"has_imaginary_modes": null, "most_imaginary_frequency_cm-1": null, "most_imaginary_at": null, "highest_frequency_cm-1": null, "optical_frequencies_at_gamma_cm-1": null, "highest_longitudinal_frequency_at_gamma_cm-1": null, "frequencies_at_zone_boundary_cm-1": null, "dispersion_cm-1": null, "density_of_states": null, "mean_frequency_cm-1": null, "zero_point_energy_meV_per_atom": null, "vibrational_entropy_J_per_K_mol_atoms": null, "isochoric_heat_capacity_J_per_K_mol_atoms": null}, "ground_state": {"method": "r²SCAN", "program": "dft", "energy_above_hull_meV_per_atom": 21, "magnetic_order": "ferrimagnetic", "kind_of_order_is_decided_in_this_method": false}, "notes_on_the_results": {"notes": ["Harmonic force constants are symmetric, but those from this crystal's frozen waves depart from that by up to 0.85 eV/Å², where under 0.01 is usual. So the waves' forces are unsound, perhaps because the electrons didn't keep one state as the atoms moved, and they don't show whether the crystal would distort. None of the spectrum's numbers counts as a value.", "There are imaginary modes at 4 of the 8 wavevectors that were calculated. The lowest calculated mode is 286i cm⁻¹ at M. It has 45% of its kinetic energy on Co, 30% on S and 23% on Gd. Co moves furthest.", "The sums over the modes don't count as values, since they need every mode to be real. With every imaginary mode, which is 1.3% of all, taken as a real one of the same size, the sums over the zone give a mean frequency of 206 cm⁻¹, a zero-point energy of 38.3 meV per atom, and at 298 K an entropy of 30.5 and a heat capacity of 22.6 J/(K·mol of atoms). The lowest gap in the spectrum runs from 305 to 362 cm⁻¹.", "In a magnet with a gap, an imaginary mode of over half the spectrum's highest frequency may mean that the electrons' calculated state is itself unstable, or nearly so, to another order of charges or orbitals. Its size may then be far off, and it needn't show that the real crystal distorts.", "The remaining notes are on the crystal's structure and ground state.", "The magnetic order is undecided, since the lowest states are too close to rank with confidence.", "In its magnetic order, a distortion shifts atoms by up to 0.02 Å, which is averaged out in the structure that is given.", "Without a U, the gap in r²SCAN of a compound with moments on an open d shell can be several times too narrow."], "on_the_method": {"known_error": "This calculation's forces are unsound, so the errors that the method had in our tests don't apply to it."}}, "run_times": {"this_property": ["r²SCAN single point, 325 runs (spin-polarised): from 1.7 min (24 atoms, 128 k-points) to 22 min (48 atoms, 64 k-points) on 16 vCPUs, summing to 53 h.", "PBEsol+U single point, 4 runs (24 atoms, spin-polarised): from 34 s (12 k-points, light settings) to 62 s (24 k-points) on 4 vCPUs (AMD EPYC), summing to 3.2 min.", "PBEsol+U single point (24 atoms, 96 k-points, spin-polarised): 75 s on 16 vCPUs (AMD EPYC).", "PBEsol+U search for the lowest filling of the orbitals, 2 runs (24 atoms, spin-polarised, light settings): 62 s (8 k-points) and 5.4 min (9 k-points) on 4 vCPUs (AMD EPYC).", "PBEsol+U relaxation, 3 runs (24 atoms, spin-polarised): from 43 s (24 k-points, 6 steps) to 96 s (45 k-points, 5 steps) on 16 vCPUs (AMD EPYC), summing to 3.8 min.", "PBEsol+U single point with band energies, 3 runs (24 atoms, 96 k-points, spin-polarised): from 95 s (bands at 45 k-points) to 2.6 min (bands at 185 k-points) on 16 vCPUs (AMD EPYC), summing to 5.8 min.", "PBEsol+U DFPT permittivity and Born charges with their ground state (24 atoms, 60 k-points, 288-point k-mesh for the field's response in a reduced basis, spin-polarised): 17 min on 32 vCPUs (Intel Xeon).", "phonopy, phonon spectrum and thermal properties from given force constants (24 atoms): 6 s on 4 vCPUs (AMD EPYC).", "phonopy, phonon density of states from given force constants (24 atoms): 3 s on 4 vCPUs (AMD EPYC).", "phonopy, phonon dispersion from given force constants (24 atoms): 2 s on 4 vCPUs (AMD EPYC).", "Together these used 862 vCPU-hours."]}}